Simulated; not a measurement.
{"formula": "PuO2(NO3)", "space_group": "Imm2", "property": "effective masses", "method": {"name": "r²SCAN+rVV10 without spin–orbit coupling or phonons, as the bare bands' conductivity masses, averaged over each edge's carriers at 300 K", "program": "The DFT code and BoltzTraP2 26.3.1"}, "notes": ["The layers lie in the ac plane.", "A carrier's mass is the harmonic mean over directions.", "The distance to the next band is the least at one k-point, among the states within 0.1 eV of the edge.", "The masses are averaged over magnetic domains.", "The moments are held in their order, which a real crystal may have lost at 300 K. Another order, even of nearly the same energy, can halve or double a heavy mass.", "Values are capped at 50 mₑ. A heavier mass is only rough, and the interpolation's noise can make it far too light.", "In reality an actinide's 5f bands are much changed by spin–orbit coupling and by correlation, which are left out, so the figures for any edge that is made of them are only a rough guide.", "The remaining notes are on the crystal's structure and ground state.", "A partly filled 5f shell has several states in r²SCAN, and a calculation can end in one that is up to 0.1 eV per atom above the lowest, with another gap and another ranking of the magnetic orders.", "r²SCAN puts the filled 5f levels of plutonium too high and the empty ones too low, so the real gap may be much wider than r²SCAN's, as it was by 1.5 to 2 eV in our tests of three dioxides.", "With spin–orbit coupling a gap in r²SCAN+rVV10 is usually too narrow, so it needn't be nearer the real one than the gap without.", "r²SCAN+rVV10 can choose the wrong magnetic order, or give one to a crystal that really has none."], "caution": "Some of these results are doubtful; see the notes after them.", "values": {"electron_mass_mₑ": 4.5, "electron_masses_by_direction_mₑ": {"along a": 3.6, "along c": 3.7, "along b": 7.9}, "electron_mass_within_layers_mₑ": 3.7, "electron_density_of_states_mass_mₑ": 4.1, "effective_density_of_conduction_states_at_300_K_per_cm3": 2.1e+20, "distance_to_the_next_conduction_band_of_its_spin_eV": 0.07, "hole_mass_mₑ": "over 50", "hole_masses_by_direction_mₑ": {"along c": "over 50", "along b": "over 50", "along a": "over 50"}, "hole_mass_within_layers_mₑ": "over 50", "hole_density_of_states_mass_mₑ": "over 50", "distance_to_the_next_valence_band_of_its_spin_eV": 0.01}, "structure": {"cell": {"a": 4.985, "b": 8.842, "c": 4.453}, "sites": [["Pu", "2a", 0, 0, 0], ["N", "2b", 0, 0.5, 0.123], ["O", "2b", 0, 0.5, 0.4068], ["O", "4c", 0.279, 0, 0.4946], ["O", "4d", 0, 0.1988, 0.9979]], "relaxed_in": "r²SCAN+rVV10", "starting_structure": "a calculated one from the Alexandria database"}, "ground_state": {"method": "r²SCAN+rVV10", "program": "dft", "energy_above_hull_meV_per_atom": 0, "magnetic_order": "antiferromagnetic"}, "notes_on_the_results": {"notes": ["Holes: 480 mₑ along c, 8700 along b and 14000 along a, with a harmonic mean of 1300. Within the layers the mass runs from 480 mₑ along c to 14000 along a, with a harmonic mean of 920. Their density-of-states mass, with all bands and valleys, is 60 mₑ. At the edge's own wavevector, the next band of its spin lies 0.05 eV lower. Among the states within 0.1 eV of the edge, that vertical distance falls to about 0.01 eV.", "The gap of these bands, 1.43 eV, is well under HSE06's, 3.39, so their edges may be other states than the real ones, or have other shapes.", "The magnetic cell is twice as large as the crystal's primitive cell. That folds the bands, so the next band can be the same one, brought from another wavevector.", "The remaining notes are on the crystal's structure and ground state.", "The ground state's moments on plutonium are the spins alone, without the orbital moments that spin–orbit coupling brings. The real moments on plutonium, and their order, may be quite different, or they may vanish."], "on_the_method": {"known_error": "We have no test on magnets or on bands as narrow as its electrons' and holes', whose masses depend strongly on the functional, and whose real carriers often hop as small polarons."}}, "run_times": {"this_property": ["r²SCAN+rVV10 single point with band energies, 4 runs (14 atoms, 240 k-points, spin-polarised): from 2.1 min (bands at 82 k-points) to 2.9 min (bands at 320 k-points) on 16 vCPUs (Intel Xeon), summing to 9.8 min.", "BoltzTraP2, band interpolation and Boltzmann transport (14 atoms, 10 bands, 251 irreducible k-points): 6 s on 4 vCPUs (AMD EPYC).", "Together these used 2.6 vCPU-hours."]}}